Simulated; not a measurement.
{"step": "Mo(N(CH3)2)4* + H* → Mo(N(CH3)2)3* + HN(CH3)2*", "face": "Mo(321)", "about": "Part of a network of reactions for the thermal atomic layer deposition of Mo on itself. The slab was cut from the crystal at rev-vdW-DF2's lattice (a = 3.149 Å), and is 8.2 Å thick, with its lowest 45% of atoms held. It has narrow (110) terraces, between close-packed steps. In rev-vdW-DF2's tests of this slab with Cl, CO and an adatom, a finer k-mesh than the energies' moved an energy of adsorption by up to 0.02 eV (0.9%), a wider cell (where the site was the same) by 0.010 eV (0.5%), and more held layers by 0.007 eV (0.4%), where the percentages are of those energies' mean size.", "method": "Plane-wave PAW DFT in our DFT code. rev-vdW-DF2 made the structures and vibrations, from starts that learned potentials proposed, and r²SCAN+rVV10, optB88-vdW and RPBE are single points on those structures. optB88-vdW is close kin to rev-vdW-DF2, so their agreement shows little, and RPBE has no dispersion, so it binds large fragments too weakly. A star marks what is adsorbed. Each fragment is alone in its cell on a clean face, where a film that grows is crowded and rough. Energies are electronic, with no zero-point energy unless they say so. The slab is Mo99, with its lowest 45 atoms held, in a cell of 1.67 nm² by 27.5 Å, with a dipole correction. Its k-mesh is 2×2 shifted for structures and 2×2 shifted for energies, which are extrapolated from a Gaussian smearing of 0.2 eV. Each energy had a search for lower electronic states. rev-vdW-DF2's also tested for a magnet, and the other methods have spin only where it found one. Wavenumbers are with the slab held still, so by the reduced mass the stretch of a bond to one of its atoms is too low, by up to about half where that atom is much the lighter. Reactants and products are each at their lowest found, and apart, from runs that aren't among those timed here. For a metal complex that any cycle doses, a whole silane, H2, O2, O3 and N2O, that is only among the forms in which it lands from the gas. Atoms count as bonded within 1.22 times the sum of their covalent radii plus 0.1 Å, and hollows of different stacking aren't told apart.", "search": "The learned potential PET-MAD began 36 scans and 80 guesses with the bonds half made, and refined the lowest, which it also tried at 24 other places. Another learned potential climbed from 32 copies of the lowest tops. A second search began from a low pose of Mo(N(CH3)2)4* that DFT had relaxed. DFT tried 5 of the lowest paths, and a lower one may exist. Moves between sites and conformers are taken to be faster than the step. One calculator jumped between all these structures, which is the likely cause of any warning on its trajectory's energy.", "known_errors": ["Against 15 barriers of small molecules on Ru, Rh, Ir and NiAl, derived from measurements (three are those of functionals that match molecular beams, one of them RPBE), the mean absolute error was 0.41 eV (46% of the mean size) in rev-vdW-DF2, 0.50 (55%) in r²SCAN+rVV10, 0.35 (39%) in optB88-vdW and 0.16 (18%) in RPBE. On average rev-vdW-DF2 put the 7 from the gas 0.56 eV (77%) too low, the 5 splittings on the surface 0.29 eV (31%) too low and the 3 recombinations 0.28 eV (22%) too high. In rev-vdW-DF2, 29 differences between them of over 0.2 eV (0.87 on average) were 58% off, and 86% had the right sign. So rev-vdW-DF2 missed our pass mark (0.2 eV and 25%, with differences under 50% off and 85% right in sign). RPBE met it. Trends between faces are barely tested. No measured case had a halogen, a precursor or a large ligand, or was on Mo or a silicide.", "In all 26 whole reactions that were checked against tabulated enthalpies (of metal halides, carbonyls and RuO₄), all four methods put the way from the gaseous precursor to the film too far uphill, by a mean 1.6 to 1.9 eV a molecule (47% to 57% of the mean size). Their spread doesn't show this error, and how it's shared among the steps is unknown.", "A random 162 steps were searched again on PET-MAD alone, about three times as hard and from another seed. In rev-vdW-DF2 its top was over 0.1 eV lower (about 14% of a typical barrier) in 24, and that much higher in 11. Only 10 of the lower ones were converged saddles that lead to the products, and those were at most 0.5 eV lower.", "As a test of the program alone, VASP made r²SCAN+rVV10 single points on the same structures for 1099 steps of smaller fragments without spin. Its barriers differed from our DFT code's by a mean 0.004 eV (0.6% of their mean size), and by at most 0.03."], "outcome": "On the lowest proposed path DFT couldn't converge this step's saddle, so the barrier is only an estimate, which may be too high or too low. The top is no stationary point: DFT relaxed it with its reacting coordinates held where PET-MAD's path was highest, and with springs on any other bond within the adsorbate that was about to part. ", "reaction_energy_eV": {"rev-vdW-DF2": -1.05, "r²SCAN+rVV10": -1.07, "optB88-vdW": -0.99, "RPBE": -1.29, "range": "0.30 eV, 27% of their mean size (0.08 eV without RPBE)", "signs": "agree"}, "in_rev-vdW-DF2": {"apart": {"Mo(N(CH3)2)4*": "Mo to 4 Mo; N to 1 Mo (×3); C to 1 Mo (×2)", "H*": "H to 2 Mo", "Mo(N(CH3)2)3*": "Mo to 6 Mo; N to 1 Mo (×3); C to 1 Mo", "HN(CH3)2*": "N to 1 Mo"}, "at_the_top": {"bonds_to_the_slab_Å": {"Mo1–Mo(s)": [2.47, 2.64, 2.93, 2.96], "N6–Mo(s)": [2.04], "N24–Mo(s)": [2.19], "N33–Mo(s)": [2.13], "H38–Mo(s)": [1.95, 1.96, 2.02]}, "own_bonds_Å": {"C2–N6": 1.49, "N6–C7": 1.46, "Mo1–N15": 2.04, "C11–N15": 1.45, "N15–C16": 1.45, "Mo1–N24": 2.3, "C20–N24": 1.47, "N24–C25": 1.47, "Mo1–N33": 2.28, "C29–N33": 1.47, "N33–C34": 1.47}, "bader_charge_e": -1.34, "bader_charges_e": {"Mo1": 1.02, "C2": 0.26, "N6": -1.07, "C7": 0.32, "C11": 0.32, "N15": -1.03, "C16": 0.33, "C20": 0.3, "N24": -1.08, "C25": 0.28, "C29": 0.31, "N33": -1.09, "C34": 0.3}, "work_function_eV": {"clean": 4.46, "with_it": 3.58}, "d_band_centre_of_the_bonded_atoms_when_clean_eV": -0.19, "largest_move_of_a_slab_atom_Å": 0.24, "wavenumbers_cm-1": "111i 50 54 63 69 83 100 118 135 141 154 166 168 189 205 205 212 228 231 242 248 253 258 267 274 280 306 310 342 354 360 387 412 422 440 496 501 510 514 765 862 895 903 927 943 993 998 1010 1026 1043 1045 1046 1054 1079 1085 1088 1095 1096 1099 1108 1122 1168 1171 1183 1200 1206 1334 1362 1367 1373 1374 1382 1389 1391 1395 1396 1400 1402 1414 1416 1419 1420 1427 1428 1434 1435 1439 1440 1450 1454 2633 2777 2807 2814 2833 2856 2857 2858 2865 2872 2873 2893 2894 2899 2923 2926 2927 2955 2962 2982 2984 3023 3034 3079"}}, "notes": ["Whatever has over nine atoms other than H is in a wider cell than the rest. Each energy is taken against its own cell's clean slab."], "run_times": ["a search for a fragment's poses with the learned potential PET-MAD (136 atoms): 3,778 s on 16 vCPUs (Intel Xeon).", "a search for a step's saddles with the learned potential PET-MAD, 2 runs (137 atoms): 6,223 to 8,461 s each on 16 vCPUs (Intel Xeon).", "rev-vdW-DF2 search for a saddle and its ends in our DFT code, with the learned potential PET-MAD choosing the steps, 3 runs (137 atoms): 2,078 to 19,618 s each on 16 vCPUs (Intel Xeon).", "rev-vdW-DF2 relaxation of a slab in our DFT code (99 atoms): 82 s on 16 vCPUs (AMD EPYC).", "rev-vdW-DF2 single point on a slab in our DFT code, with a search for lower electronic states, 3 runs (99 to 137 atoms): 55 to 866 s each on 16 vCPUs (AMD EPYC, Intel Xeon).", "r²SCAN+rVV10 single point on a slab in our DFT code, with a search for lower electronic states, 2 runs (99 to 137 atoms): 239 to 415 s each on 16 vCPUs (AMD EPYC, Intel Xeon).", "optB88-vdW single point on a slab in our DFT code, with a search for lower electronic states, 2 runs (99 to 137 atoms): 105 to 119 s each on 16 vCPUs (AMD EPYC, Intel Xeon).", "RPBE single point on a slab in our DFT code, with a search for lower electronic states, 2 runs (99 to 137 atoms): 40 to 76 s each on 16 vCPUs (AMD EPYC).", "searches for saddles and their ends with a learned potential, and not DFT (137 atoms): 36 s on one shared H100.", "rev-vdW-DF2 force constants of an adsorbate by finite differences in our DFT code, 7 runs (137 atoms): 1,120 to 2,610 s each on 16 vCPUs (AMD EPYC, Intel Xeon)."]}